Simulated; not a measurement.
{"formula": "Ta4AlC2As", "space_group": "P-6m2", "property": "orbital make-up of the electronic states", "method": {"name": "r²SCAN, with Löwdin's projections of the states", "program": "our DFT code", "known_error": "In our tests on 61 crystals, our DFT code and VASP agreed within 0.05 eV on a centre and 1 point on a share nine times in ten, but another choice of orbitals often changes a share by 10 to 60% of itself, and typically moves a centre by 0.1 eV, or by 0.3 for an early metal's d and 0.7 for a metal's p."}, "notes": ["Our DFT code projects the states on free atoms' orbitals, made orthogonal by Löwdin's method, and our own script averages over energy, so counts and shares are approximate.", "A shell's centre is the mean energy of the middle 80% of its filled states, over all its element's atoms, and its marks are the means around their 10% and 90% points. Its count includes its share of the bonds, so a formally empty shell has one too.", "Energies are from the Fermi level, and states are counted down to −17 eV. A shell may have gaps between its marks, so its centre is a mean and needn't be a level. Weight in a distant band can pull a mark far out, and the centre too.", "Densities of states are of both spins, and are converged to about 5%, except beside narrow peaks and in dips. Those at the Fermi level are averaged over about 0.1 eV, so beside a steep edge they take in its tail.", "The rest of the states lies in shells that aren't named, such as most elements' outer s, or in no orbital, as between the atoms. Most metals' empty p shells aren't projected on, so their neighbours' counts and shares take in part of that weight.", "These states are calculated without spin–orbit coupling, which would split Ta 5d."], "structure": {"cell": {"a": 3.211, "c": 12.802}, "sites": [["Ta", "2g", 0, 0, 0.3532], ["Ta", "2h", "1/3", "2/3", 0.1694], ["Al", "1a", 0, 0, 0], ["C", "2i", "2/3", "1/3", 0.2603], ["As", "1d", "1/3", "2/3", 0.5]], "relaxed_in": "r²SCAN", "starting_structure": "a calculated one from the Open Quantum Materials Database"}, "values": {"filled_shells": {"Ta 5d": {"electrons_per_atom": 4.0, "centre_eV": -3.84, "lower_mark_eV": null, "upper_mark_eV": -0.8}, "Al 3p": {"electrons_per_atom": 2.2, "centre_eV": -3.33, "lower_mark_eV": -7.1, "upper_mark_eV": -1.5}, "C 2p": {"electrons_per_atom": 3.3, "centre_eV": -5.35, "lower_mark_eV": -7.2, "upper_mark_eV": -3.7}, "As 4s": {"electrons_per_atom": 1.5, "centre_eV": -12.4, "lower_mark_eV": -14.1, "upper_mark_eV": -8.3}, "As 4p": {"electrons_per_atom": 3.6, "centre_eV": -4.57, "lower_mark_eV": -7.5, "upper_mark_eV": -1.7}}, "states_at_the_fermi_level_per_eV_per_atom": 0.32, "mean_states_per_eV_per_atom_in_ranges_from_the_fermi_level": {"−1.5 to 0 eV": 0.28, "−0.3 to 0 eV": 0.36, "0 to 0.3 eV": 0.3, "0 to 1.5 eV": 0.44}, "shares_at_the_fermi_level_percent": {"Ta 5d": 78, "C 2p": 6, "Al 3p": 5, "As 4p": 4, "As 4s": 1, "the rest": 5}, "states_at_the_fermi_level_per_eV_per_atom_of_its_element": {"Ta 5d": 0.5, "Al 3p": 0.14, "C 2p": 0.077, "As 4s": 0.034, "As 4p": 0.11}}, "ground_state": {"method": "r²SCAN", "program": "our DFT code", "energy_above_hull_meV_per_atom": 92, "magnetic_order": "none"}, "notes_on_the_results": {"notes": ["Part of Ta 5d lies far down, among the s bands, which pull its lower mark down to −9.2 eV, so that isn't given as a value.", "Within 1.5 eV of the Fermi level the density of states, per eV and atom and averaged over about 0.1 eV, is highest (0.62) at +0.90 eV. Within 1.5 eV of the Fermi level it is lowest (0.22) at −0.90 eV."]}, "run_times": {"this_property": ["Our DFT code, r²SCAN single point with density of states (8 atoms, 507 k-points, 2,880-point k-mesh for the density of states): 47 s on 4 vCPUs (AMD EPYC)."]}}